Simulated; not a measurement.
{"material": "P6₃/mmc C(0001) on Cmcm ZrSi(111)", "family": "joints between two conductors", "design": {"substrate": "ZrSi", "film": "C P6_3/mmc", "fit": 1}, "method": "One abrupt interface between two stoichiometric slabs in vacuum, at 0 K, with the film strained to the substrate. Indices are on the axes of each space group's standard setting. Each crystal was relaxed beforehand in r²SCAN+rVV10 in VASP. The learned potential PET-MAD ranked its faces and endings, and with D3 chose the arrangement, and but for magnetic metals and some other magnets set the film's thinning and inner displacements and each slab's far face, which DFT holds as they are. r²SCAN+rVV10 in our DFT code (PAW, 480 eV, dipole correction) relaxed up to 6 Å on each side of the interface, and the same atoms of each slab alone, for up to three pairs of endings. The values are those of the pair with the highest work of separation less the cost of its two cuts, which is the potential's less what the bare slabs gain in DFT.", "check_against_measurements": {"summary": "The works were compared with published values for 30 pairs. The 6 pairs of solid elements, whose values rest on estimated surface energies, were 0.27 J/m² off (root mean square), but the 24 of a metal on a carbide, nitride or boride, mostly measured as liquid drops and then raised by 28% (the median by which the solid metals' calculated surface energies exceed their liquids' measured surface tensions), were 1.3 J/m² too high on average, and their differences hardly beat predicting none (1.15 against 1.26 J/m²). The work functions of 41 faces, nearly all of elements, were 0.31 eV off, and 0.11 eV too low on average. Works between other compounds, and the distance, are unchecked. About a fifth of the library was added after this comparison: most of its magnets, ordered alloys and semimetals, every crystal of over 24 atoms, and those with Pr, Nd or a noble gas.", "properties": {"work of separation": {"bar": "missed, with an error in a change of 1.18 J/m², against a bar of 0.45 and 1.44 for predicting no change", "least_change_taken_as_resolved": "1.45 J/m²"}, "contact potential": {"bar": "missed, with an error in a change of 0.41 eV, against a bar of 0.30 and 0.82 for predicting no change", "least_change_taken_as_resolved": "0.45 eV"}}}, "warnings": ["Nothing tests how far the two crystals would react in time, or whether this interface could be grown. Other faces, endings or oxygen contents can give very different values."], "caution": "Some of these results are doubtful; see the notes after them.", "substrate": {"formula": "ZrSi", "space_group": "Cmcm", "lattice_lengths_A": [3.763, 9.933, 3.751], "face": "(111)", "cells_in_the_ending": 1, "outer_planes_before_relaxing": "ZrSi, ZrSi at 0.8 Å, ZrSi at 2.7 Å", "on_the_relaxed_bare_face": "each element's outermost atom lies at a depth of 0.0 Å for Si and 0.3 Å for Zr", "bare_work_function_eV": 4.19}, "film": {"formula": "C", "space_group": "P6_3/mmc", "lattice_lengths_A": [2.456, 2.456, 6.64], "face": "(0001)", "cells_in_the_ending": 1, "outer_planes_before_relaxing": "C₂, C₂ at 3.3 Å", "note": "The lattice lengths are the unstrained crystal's, and the bare levels the strained film's.", "bare_work_function_eV": 4.21}, "fit": "16 cells of C(0001) on 3 of ZrSi(111), with [10-10] along [3-1-2], in 81.9 Å² and 188 atoms; the film is strained by −0.7% and −1.2% in the plane and +0.2% along its normal", "values": {"work_of_separation_J_per_m2": 0.38, "shortest_distance_across_A": 3.37, "contact_potential_eV": 0.01}, "standard_errors": {"contact_potential_eV": 0.13}, "definitions": {"work_of_separation_J_per_m2": "The energy to part the interface into two relaxed slabs, with the film still strained.", "shortest_distance_across_A": "The shortest distance between an atom of the substrate and one of the film.", "contact_potential_eV": "The film's work function less the substrate's, on the bare faces that join.", "standard_errors": "Rough allowances for tied endings, a field in a slab, charge in r²SCAN's bands or a semimetal's gap on the k-mesh. They aren't statistical, and leave out the method's own error."}, "search": ["the learned potential PET-MAD, with D3's dispersion, relaxed 32 placings, and has a work of separation of 0.25 J/m² for this one", "ZrSi ends, before relaxing and in one cell of its face, in ZrSi, ZrSi at 0.8 Å, ZrSi at 2.7 Å", "C ends, before relaxing and in one cell of its face, in C₂, C₂ at 3.3 Å"], "other_endings": [], "bonding": "shortest distance across 3.37 Å (C–Si, the film's atom first); contacts within 1.17 times their covalent radii and 0.7 Å of both atoms' shortest: none", "structure": {"cell_A": [[6.644, 5.143, 0.0], [-9.288, 5.143, 0.0], [0.0, 0.0, 38.4]], "symbols": "Si Zr Zr Si Si Zr Zr Si Si Zr Zr Si Si Zr Zr Si Si Zr Zr Si Si Zr Zr Si Si Zr Zr Si Si Zr Zr Si Si Zr Zr Si Si Zr Zr Si Si Zr Zr Si Si Zr Zr Si Si Zr Zr Si Si Zr Zr Si Si Zr Zr Si C C C C C C C C C C C C C C C C C C C C C C C C C C C C C C C C C C C C C C C C C C C C C C C C C C C C C C C C C C C C C C C C C C C C C C C C C C C C C C C C C C C C C C C C C C C C C C C C C C C C C C C C C C C C C C C C C C C C C C C C C C C C C C C C", "substrate_atoms": 60, "positions_from_the_learned_potential_A": [[-5.17, 4.82, 6.8], [1.38, 7.3, 7.17], [-1.27, 9.37, 7.66], [-1.31, 6.62, 7.57], [0.07, 7.59, 9.47], [-5.27, 4.86, 9.62], [-2.65, 6.92, 10.15], [-1.37, 9.33, 10.34], [-1.26, 5.15, 12.01], [0.04, 7.56, 12.18], [-2.66, 9.62, 12.72], [-2.7, 6.89, 12.9], [-1.26, 7.85, 14.57], [-1.31, 5.12, 14.77], [1.31, 7.18, 15.28], [-2.7, 9.6, 15.45], [-2.66, 5.41, 17.32], [-1.35, 7.81, 17.25], [-5.34, 4.76, 17.77], [1.22, 7.22, 18.07], [5.45, 4.82, 6.8], [-3.93, 7.3, 7.17], [2.7, 4.22, 7.66], [-6.62, 6.62, 7.57], [-5.25, 7.59, 9.47], [5.36, 4.86, 9.62], [1.33, 1.77, 10.15], [2.61, 4.19, 10.34], [-6.57, 5.15, 12.01], [-5.27, 7.56, 12.18], [1.32, 4.48, 12.72], [1.28, 1.75, 12.9], [2.72, 2.71, 14.57], [-6.63, 5.12, 14.77], [-4.0, 7.18, 15.28], [1.28, 4.45, 15.45], [-7.97, 5.41, 17.32], [2.63, 2.67, 17.25], [5.28, 4.75, 17.77], [-4.09, 7.22, 18.07], [0.14, 4.82, 6.8], [0.05, 2.16, 7.17], [-2.61, 4.22, 7.66], [-2.64, 1.48, 7.57], [-1.27, 2.44, 9.47], [0.04, 4.86, 9.62], [2.66, 6.92, 10.15], [-2.7, 4.19, 10.34], [4.05, 5.15, 12.01], [-1.29, 2.41, 12.18], [-4.0, 4.48, 12.72], [2.61, 6.89, 12.9], [-2.6, 2.71, 14.57], [4.0, 5.12, 14.77], [-0.03, 2.04, 15.28], [-4.03, 4.45, 15.45], [2.65, 5.42, 17.32], [-2.68, 2.67, 17.25], [-0.03, 4.75, 17.76], [-0.11, 2.08, 18.06], [4.58, 3.61, 31.6], [-3.41, 8.22, 31.6], [4.6, 3.62, 28.08], [-4.49, 7.37, 28.08], [4.57, 3.6, 24.62], [-3.42, 8.21, 24.62], [4.55, 3.58, 21.28], [-4.53, 7.33, 21.29], [-2.3, 9.08, 31.6], [-1.0, 8.54, 31.6], [-2.28, 9.08, 28.08], [-2.09, 7.69, 28.08], [-2.31, 9.07, 24.62], [-1.01, 8.53, 24.62], [-2.32, 9.05, 21.27], [-2.12, 7.66, 21.28], [1.26, 1.04, 31.6], [-6.73, 5.65, 31.6], [1.28, 1.05, 28.08], [-7.81, 4.8, 28.08], [1.25, 1.03, 24.63], [-6.74, 5.63, 24.62], [1.25, 1.01, 21.29], [-7.86, 4.76, 21.28], [-5.62, 6.51, 31.6], [-4.32, 5.97, 31.6], [-5.6, 6.51, 28.08], [-5.41, 5.12, 28.08], [-5.63, 6.49, 24.62], [-4.33, 5.95, 24.62], [-5.64, 6.47, 21.28], [-5.45, 5.08, 21.26], [-3.22, 6.83, 31.6], [-1.92, 6.29, 31.6], [-3.19, 6.83, 28.08], [-3.0, 5.44, 28.08], [-3.23, 6.82, 24.63], [-1.93, 6.28, 24.62], [-3.23, 6.79, 21.28], [-3.04, 5.4, 21.27], [-0.81, 7.15, 31.6], [0.49, 6.61, 31.6], [-0.79, 7.15, 28.08], [-0.59, 5.76, 28.08], [-0.82, 7.14, 24.62], [0.48, 6.59, 24.63], [-0.83, 7.12, 21.3], [-0.64, 5.73, 21.29], [1.6, 7.47, 31.6], [2.9, 6.93, 31.6], [1.62, 7.48, 28.08], [1.81, 6.08, 28.08], [1.58, 7.45, 24.63], [2.88, 6.92, 24.63], [1.58, 7.43, 21.31], [1.78, 6.04, 21.3], [-6.54, 4.26, 31.6], [-5.24, 3.72, 31.6], [-6.52, 4.26, 28.08], [0.32, 8.01, 28.08], [-6.54, 4.24, 24.62], [-5.24, 3.7, 24.62], [-6.56, 4.22, 21.28], [0.28, 7.97, 21.31], [-4.13, 4.58, 31.6], [-2.83, 4.04, 31.6], [-4.11, 4.58, 28.08], [-3.92, 3.19, 28.08], [-4.14, 4.56, 24.62], [-2.84, 4.03, 24.63], [-4.15, 4.54, 21.27], [-3.96, 3.15, 21.29], [-1.72, 4.9, 31.6], [-0.43, 4.36, 31.6], [-1.7, 4.9, 28.08], [-1.51, 3.51, 28.08], [-1.73, 4.89, 24.62], [-0.44, 4.34, 24.63], [-1.74, 4.87, 21.28], [-1.55, 3.48, 21.29], [0.68, 5.22, 31.6], [1.98, 4.68, 31.6], [0.71, 5.23, 28.08], [0.9, 3.83, 28.08], [0.67, 5.2, 24.63], [1.97, 4.66, 24.63], [0.66, 5.19, 21.29], [0.86, 3.79, 21.3], [3.09, 5.54, 31.6], [4.39, 5.0, 31.6], [3.11, 5.55, 28.08], [3.3, 4.15, 28.08], [3.08, 5.53, 24.63], [4.38, 4.99, 24.63], [3.07, 5.51, 21.29], [3.26, 4.11, 21.29], [-2.64, 2.65, 31.6], [-1.34, 2.11, 31.6], [-2.62, 2.65, 28.08], [4.22, 6.4, 28.08], [-2.66, 2.63, 24.63], [-1.36, 2.1, 24.63], [-2.66, 2.61, 21.29], [4.18, 6.37, 21.29], [-0.23, 2.97, 31.6], [1.07, 2.43, 31.6], [-0.21, 2.98, 28.08], [-0.02, 1.58, 28.08], [-0.24, 2.95, 24.63], [1.05, 2.42, 24.64], [-0.25, 2.93, 21.31], [-0.05, 1.54, 21.3], [2.17, 3.29, 31.6], [3.47, 2.75, 31.6], [2.2, 3.3, 28.08], [2.39, 1.9, 28.08], [2.16, 3.27, 24.63], [3.46, 2.74, 24.63], [2.15, 3.26, 21.31], [2.36, 1.87, 21.3], [-1.15, 0.72, 31.6], [0.15, 0.18, 31.6], [-1.12, 0.73, 28.08], [5.71, 4.48, 28.08], [-1.16, 0.71, 24.63], [0.14, 0.17, 24.63], [-1.16, 0.69, 21.28], [5.67, 4.44, 21.26]], "relaxed_positions_A": [[-5.17, 4.82, 6.8], [1.38, 7.3, 7.17], [-1.27, 9.37, 7.66], [-1.31, 6.62, 7.57], [0.07, 7.59, 9.47], [-5.27, 4.86, 9.62], [-2.65, 6.92, 10.15], [-1.37, 9.33, 10.34], [-1.26, 5.15, 12.01], [0.04, 7.56, 12.18], [-2.66, 9.62, 12.72], [-2.7, 6.89, 12.9], [-1.25, 7.88, 14.56], [-1.29, 5.15, 14.77], [1.33, 7.23, 15.28], [-2.66, 9.64, 15.46], [-2.59, 5.46, 17.38], [-1.32, 7.87, 17.25], [-5.3, 4.78, 17.78], [1.25, 7.26, 18.06], [5.45, 4.82, 6.8], [-3.93, 7.3, 7.17], [2.7, 4.22, 7.66], [-6.62, 6.62, 7.57], [-5.25, 7.59, 9.47], [5.36, 4.86, 9.62], [1.33, 1.77, 10.15], [2.61, 4.19, 10.34], [-6.57, 5.15, 12.01], [-5.27, 7.56, 12.18], [1.32, 4.48, 12.72], [1.28, 1.75, 12.9], [2.73, 2.74, 14.57], [-6.6, 5.15, 14.77], [-3.98, 7.23, 15.28], [1.32, 4.5, 15.46], [-7.9, 5.46, 17.38], [2.65, 2.73, 17.25], [5.32, 4.78, 17.78], [-4.06, 7.26, 18.06], [0.14, 4.82, 6.8], [0.05, 2.16, 7.17], [-2.61, 4.22, 7.66], [-2.64, 1.48, 7.57], [-1.27, 2.44, 9.47], [0.04, 4.86, 9.62], [2.66, 6.92, 10.15], [-2.7, 4.19, 10.34], [4.05, 5.15, 12.01], [-1.29, 2.41, 12.18], [-4.0, 4.48, 12.72], [2.61, 6.89, 12.9], [-2.58, 2.74, 14.56], [4.02, 5.15, 14.77], [-0.0, 2.09, 15.28], [-3.99, 4.5, 15.46], [2.72, 5.46, 17.38], [-2.66, 2.73, 17.25], [0.01, 4.78, 17.78], [-0.08, 2.12, 18.06], [4.64, 3.65, 31.56], [-3.35, 8.25, 31.56], [4.66, 3.65, 28.04], [-4.43, 7.4, 28.04], [4.51, 3.54, 24.71], [-3.48, 8.15, 24.71], [4.61, 3.62, 21.39], [-4.48, 7.37, 21.4], [-2.24, 9.11, 31.56], [-0.95, 8.57, 31.56], [-2.22, 9.12, 28.04], [-2.03, 7.72, 28.04], [-2.37, 9.01, 24.71], [-1.08, 8.47, 24.71], [-2.27, 9.08, 21.38], [-2.08, 7.69, 21.39], [1.32, 1.07, 31.56], [-6.67, 5.68, 31.56], [1.34, 1.08, 28.04], [-7.76, 4.83, 28.04], [1.19, 0.97, 24.71], [-6.8, 5.58, 24.71], [1.29, 1.05, 21.39], [-7.81, 4.8, 21.38], [-5.57, 6.54, 31.56], [-4.27, 6.0, 31.56], [-5.54, 6.54, 28.04], [-5.35, 5.15, 28.04], [-5.7, 6.43, 24.71], [-4.4, 5.9, 24.71], [-5.59, 6.52, 21.39], [-5.4, 5.12, 21.36], [-3.16, 6.86, 31.56], [-1.86, 6.32, 31.56], [-3.14, 6.87, 28.04], [-2.94, 5.47, 28.04], [-3.29, 6.76, 24.71], [-1.99, 6.22, 24.71], [-3.18, 6.83, 21.39], [-2.99, 5.44, 21.38], [-0.75, 7.18, 31.56], [0.55, 6.65, 31.56], [-0.73, 7.19, 28.04], [-0.54, 5.8, 28.04], [-0.88, 7.08, 24.71], [0.42, 6.54, 24.71], [-0.78, 7.16, 21.38], [-0.58, 5.77, 21.37], [1.65, 7.5, 31.56], [2.95, 6.97, 31.56], [1.68, 7.51, 28.04], [1.87, 6.12, 28.04], [1.52, 7.4, 24.71], [2.83, 6.86, 24.71], [1.63, 7.48, 21.4], [1.82, 6.09, 21.39], [-6.48, 4.29, 31.56], [-5.18, 3.75, 31.56], [-6.46, 4.29, 28.04], [0.38, 8.05, 28.04], [-6.61, 4.18, 24.71], [-5.31, 3.65, 24.71], [-6.51, 4.26, 21.37], [0.33, 8.01, 21.39], [-4.07, 4.61, 31.56], [-2.78, 4.07, 31.56], [-4.05, 4.62, 28.04], [-3.86, 3.22, 28.04], [-4.2, 4.51, 24.71], [-2.9, 3.97, 24.71], [-4.1, 4.58, 21.37], [-3.9, 3.19, 21.39], [-1.67, 4.93, 31.56], [-0.37, 4.4, 31.56], [-1.64, 4.94, 28.04], [-1.45, 3.55, 28.04], [-1.8, 4.83, 24.71], [-0.5, 4.29, 24.71], [-1.69, 4.91, 21.38], [-1.5, 3.52, 21.39], [0.74, 5.25, 31.56], [2.04, 4.72, 31.56], [0.76, 5.26, 28.04], [0.96, 3.87, 28.04], [0.61, 5.15, 24.71], [1.91, 4.61, 24.71], [0.72, 5.23, 21.38], [0.9, 3.83, 21.39], [3.15, 5.57, 31.56], [4.44, 5.04, 31.56], [3.17, 5.58, 28.04], [3.36, 4.19, 28.04], [3.02, 5.47, 24.71], [4.32, 4.94, 24.71], [3.12, 5.55, 21.39], [3.31, 4.16, 21.39], [-2.58, 2.68, 31.56], [-1.28, 2.15, 31.56], [-2.56, 2.69, 28.04], [4.28, 6.44, 28.04], [-2.71, 2.58, 24.71], [-1.41, 2.04, 24.71], [-2.61, 2.66, 21.39], [4.23, 6.41, 21.39], [-0.18, 3.0, 31.56], [1.12, 2.47, 31.56], [-0.15, 3.01, 28.04], [0.04, 1.62, 28.04], [-0.3, 2.9, 24.71], [0.99, 2.36, 24.72], [-0.2, 2.97, 21.41], [-0.01, 1.58, 21.41], [2.23, 3.32, 31.56], [3.53, 2.79, 31.56], [2.25, 3.33, 28.04], [2.45, 1.94, 28.04], [2.1, 3.22, 24.71], [3.4, 2.68, 24.71], [2.2, 3.3, 21.39], [2.4, 1.91, 21.39], [-1.09, 0.75, 31.56], [0.21, 0.22, 31.56], [-1.07, 0.76, 28.04], [5.77, 4.51, 28.04], [-1.22, 0.65, 24.71], [0.08, 0.11, 24.71], [-1.12, 0.73, 21.39], [5.72, 4.48, 21.37]], "largest_force_eV_per_A": 0.177}, "notes_on_the_results": {"warnings": ["C has few states at its Fermi level, which its faces, strain or doping can therefore move, and it's calculated without spin–orbit coupling. On this k-mesh its slab shows a gap of 0.26 eV, within which that level is unsure, and the standard errors allow half of it."]}, "run_times": ["structure search with the learned potential PET-MAD and D3 (188 atoms): 662 s on 16 vCPUs (Intel Xeon).", "r²SCAN+rVV10 relaxation of a slab in our DFT code, 3 runs (60 to 188 atoms): 28 to 449 s each on 16 vCPUs (AMD EPYC, Intel Xeon).", "r²SCAN+rVV10 single point of a slab in our DFT code (188 atoms): 292 s on 60 vCPUs (Intel Xeon).", "r²SCAN+rVV10 single point of a slab in our DFT code, 2 runs (60 to 128 atoms): 161 to 183 s each on 16 vCPUs (AMD EPYC)."]}